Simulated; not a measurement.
{"formula": "RhNb3Te6", "space_group": "P6_322", "property": "electric field gradients and quadrupole couplings", "method": {"name": "r²SCAN", "program": "dft", "known_error": "In our tests on 74 crystals, 83 quadrupole couplings of various elements lay typically 10% from the measured ones, and within 25% four times in five, though small ones can be far off."}, "notes": ["The gradients are for atoms at rest. Vzz is the tensor's principal value of largest size. A coupling is the size of eQVzz/h, for the isotope's tabulated quadrupole moment Q (Stone, IAEA, INDC(NDS)-0833, 2021). A site's number counts its element's sites in the structure's order.", "Spin–orbit coupling is left out, which can move the gradients at and beside Te. In our tests it moved some heavy elements' by next to nothing, and Bi's in Bi₂Se₃ by over half."], "caution": "Some of these results are doubtful; see the notes after them.", "values": {"sites": {"Rh": {"Vzz_1e21_V_per_m2": -2.38, "asymmetry": 0.0}, "Nb1": {"Vzz_1e21_V_per_m2": -1.99, "asymmetry": 0.0, "Vzz_axis": "along c", "isotope": "93Nb", "quadrupole_coupling_size_MHz": 15.4, "highest_NQR_line_MHz": 2.57}, "Nb2": {"Vzz_1e21_V_per_m2": -2.88, "asymmetry": 0.0, "Vzz_axis": "along c", "isotope": "93Nb", "quadrupole_coupling_size_MHz": 22.3, "highest_NQR_line_MHz": 3.72}, "Te": {"Vzz_1e21_V_per_m2": 18.4, "asymmetry": 0.33}}}, "structure": {"cell": {"a": 6.496, "c": 13.355}, "sites": [["Rh", "2c", "1/3", "2/3", 0.25], ["Nb", "2a", 0, 0, 0], ["Nb", "4f", "1/3", "2/3", 0.4986], ["Te", "12i", 0.0061, 0.334, 0.8664]], "relaxed_in": "r²SCAN", "starting_structure": "a guess, made by putting other elements into a known structure and scaling its cell"}, "ground_state": {"method": "r²SCAN", "program": "dft", "energy_above_hull_meV_per_atom": 53, "magnetic_order": "none"}, "notes_on_the_results": {"notes": ["By Löwdin's projections, Nb1's d orbitals hold 4.47 electrons, and dxy + dx²−y² − (dxz + dyz)/2 − dz² is +0.11, with z along the axis of Vzz; Nb2's d orbitals hold 4.42 electrons, and dxy + dx²−y² − (dxz + dyz)/2 − dz² is +0.02, with z along the axis of Vzz. These counts move charge from anions to cations, so they compare only between sites with like neighbours, and to about 0.03 electron. A positive imbalance makes Vzz more positive, but uneven p orbitals, which aren't counted, often outweigh it.", "At Rh and Te, a coarser mesh of k-points may change the gradient by up to a quarter, or by 0.04 × 10²¹ V/m² where it is small."]}, "run_times": {"this_property": ["r²SCAN single point with electric field gradients, 2 runs (20 atoms): 34 s (256 k-points) and 54 s (500 k-points) on 16 vCPUs (Intel Xeon).", "r²SCAN single point (20 atoms, 256 k-points): 47 s on 16 vCPUs (Intel Xeon).", "Together these used 36 vCPU-minutes."]}}